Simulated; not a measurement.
{"formula": "Rb2HgSe", "space_group": "Fm-3m", "property": "band gap", "method": {"name": "HSE06, without phonons or spin–orbit coupling, but for the values that name the coupling", "program": "dft", "known_error": "In our tests on 150 semiconductors to which it gave 1 to 4 eV, HSE06 missed the measured gap by 0.3 eV on average, and was up to about 1 eV too narrow in ionic ones."}, "notes": ["HSE06's band edges were sought on its k-mesh, at points where the ground state's bands lie at or near their edges, and where its own levels pointed to a narrower gap. So a place that symmetry doesn't fix is usually taken from those bands, and is only rough.", "The change that spin–orbit coupling makes to the gap is from HSE06 made self-consistent with it.", "In our tests on 16 gaps under 4 eV, HSE06 with the coupling was 0.2 eV narrower than measured on average, and it can be 1 eV narrower in an ionic crystal.", "Coordinates of k are in the reciprocal axes of the conventional cell."], "structure": {"cell": {"a": 8.158}, "sites": [["Rb", "8c", 0.25, 0.25, 0.25], ["Hg", "4a", 0, 0, 0], ["Se", "4b", 0.5, 0.5, 0.5]], "relaxed_in": "r²SCAN+rVV10", "starting_structure": "a calculated one from the Alexandria database"}, "values": {"band_gap_eV": 2.66, "gap_type": "indirect", "valence_top_at": "L", "conduction_bottom_at": "near k = (0.48, 0, 0)", "least_direct_gap_eV": 2.77, "least_direct_gap_at": "L", "band_gap_with_spin_orbit_eV": 2.49, "gap_type_with_spin_orbit": "direct, or nearly so", "least_direct_gap_with_spin_orbit_eV": 2.49}, "ground_state": {"method": "r²SCAN+rVV10", "program": "dft", "energy_above_hull_meV_per_atom": 38, "band_gap_eV": 2.29, "band_gap_with_spin_orbit_eV": 2.1, "magnetic_order": "none"}, "run_times": {"this_property": ["HSE06 single point with band energies, 2 runs (4 atoms): 8 s (3×3×3 k-mesh, bands at 2 k-points) and 9 s (4×4×4 k-mesh, bands at 4 k-points) on 16 vCPUs (Intel Xeon).", "HSE06+SOC single point with band energies (4 atoms, 3×3×3 k-mesh, bands at 2 k-points): 12 s on 16 vCPUs (AMD EPYC).", "Together these used 7.7 vCPU-minutes."]}}